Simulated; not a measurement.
{"formula": "Pd2AuSn2", "space_group": "P3m1", "property": "electric field gradients and quadrupole couplings", "method": {"name": "r²SCAN", "program": "our DFT code", "known_error": "These runs use's own PAW data, which differ from the ground state's."}, "notes": ["The gradients are for atoms at rest. Vzz is the tensor's principal value of largest size. A coupling is the size of eQVzz/h, for the isotope's tabulated quadrupole moment Q (Stone, IAEA, INDC(NDS)-0833, 2021). A site's number counts its element's sites in the structure's order.", "Spin–orbit coupling is left out, which can move the gradients at and beside Au and Sn. In our tests it moved some heavy elements' by next to nothing, and Bi's in Bi₂Se₃ by over half."], "caution": "The crystal's structure or ground state is in some doubt; see the notes after the results.", "structure": {"cell": {"a": 4.462, "c": 5.658}, "sites": [["Pd", "1a", 0, 0, 0], ["Pd", "1b", "1/3", "2/3", 0.2664], ["Au", "1a", 0, 0, 0.5133], ["Sn", "1b", "1/3", "2/3", 0.7555], ["Sn", "1c", "2/3", "1/3", 0.1817]], "relaxed_in": "r²SCAN", "starting_structure": "a calculated one from the Materials Project"}, "values": {"sites": {"Pd1": {"Vzz_1e21_V_per_m2": -6.56, "asymmetry": 0.0, "isotope": "105Pd", "quadrupole_coupling_size_MHz": 105, "highest_NQR_line_MHz": 31.4}, "Pd2": {"Vzz_1e21_V_per_m2": null}, "Au": {"Vzz_1e21_V_per_m2": -16.2, "asymmetry": 0.0, "Vzz_axis": "along c (towards a neighbouring Pd)", "isotope": "197Au", "quadrupole_coupling_size_MHz": 214, "highest_NQR_line_MHz": 107}, "Sn1": {"Vzz_1e21_V_per_m2": -9.9, "asymmetry": 0.0}, "Sn2": {"Vzz_1e21_V_per_m2": 28.7, "asymmetry": 0.0}}}, "ground_state": {"method": "r²SCAN", "program": "our DFT code", "energy_above_hull_meV_per_atom": 45, "magnetic_order": "none"}, "notes_on_the_results": {"notes": ["In 10²¹ V/m², Vzz comes out as −0.21 (asymmetry 0.00) at Pd2. That isn't given as a value, since it changes much with the k-points.", "By Löwdin's projections in our DFT code, Au's d orbitals hold 9.70 electrons, and dxy + dx²−y² − (dxz + dyz)/2 − dz² is +0.01, with z along the axis of Vzz. These counts move charge from anions to cations, so they compare only between sites with like neighbours, and to about 0.03 electron. A positive imbalance makes Vzz more positive, but uneven p orbitals, which aren't counted, often outweigh it.", "The gradient at Pd1 is what is left of large parts that cancel. In our repeats of gradients over 0.3 × 10²¹ V/m² that passed our other checks, our DFT code's and VASP's sizes differed by over a quarter at 3 of 36 sites of Pd.", "The gradient at Au is less sure than the known error says. Those of linear gold(I) were 11 to 38% too small, and those of square-planar gold(III) up to 1.9 mm/s off, most of all where the measured one is near zero.", "At Pd1, Sn1 and Sn2, a coarser mesh of k-points may change the gradient by up to a quarter, or by 0.04 × 10²¹ V/m² where it is small.", "The remaining notes are on the crystal's structure and ground state.", "Another structure of this formula, one from Alexandria in space group C2/c, lies 6 meV per atom below the crystal."]}, "run_times": {"this_property": ["Our DFT code, r²SCAN single point with electric field gradients (5 atoms, 3,888 k-points): 43 s on 4 vCPUs (Intel Xeon).", "Our DFT code, r²SCAN single point with electric field gradients on a coarser k-mesh as a check (5 atoms, 2,156 k-points): 55 s on 4 vCPUs (Intel Xeon).", "Our DFT code, r²SCAN single point (5 atoms, 972 k-points): 19 s on 4 vCPUs (AMD EPYC).", "Together these used 7.8 vCPU-minutes."]}}